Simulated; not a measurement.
{"formula": "Y2RhSnSi", "space_group": "C2/m", "property": "electric field gradients and quadrupole couplings", "method": {"name": "r²SCAN", "program": "dft", "known_error": "In our tests on 74 crystals, 83 quadrupole couplings of various elements lay typically 10% from the measured ones, and within 25% four times in five, though small ones can be far off."}, "notes": ["The gradients are for atoms at rest. Vzz is the tensor's principal value of largest size. A site's number counts its element's sites in the structure's order.", "Spin–orbit coupling is left out, which can move the gradients at and beside Sn. In our tests it moved some heavy elements' by next to nothing, and Bi's in Bi₂Se₃ by over half."], "caution": "Some of these results are doubtful; see the notes after them.", "structure": {"cell": {"a": 10.904, "b": 4.283, "c": 10.617, "beta": 118.57}, "sites": [["Y", "4i", -0.0008, 0, 0.1585], ["Y", "4i", 0.1853, 0, 0.6214], ["Rh", "4i", 0.2663, 0, 0.1099], ["Sn", "4i", 0.4753, 0, 0.6278], ["Si", "4i", 0.3515, 0, 0.9321]], "relaxed_in": "r²SCAN", "starting_structure": "a calculated one from the Open Quantum Materials Database"}, "values": {"sites": {"Y1": {"Vzz_1e21_V_per_m2": 2.48, "asymmetry": 0.6}, "Y2": {"Vzz_1e21_V_per_m2": 3.83, "asymmetry": 0.95}, "Rh": {"Vzz_1e21_V_per_m2": 4.54, "asymmetry": 0.02, "Vzz_axis": "along c"}, "Sn": {"Vzz_1e21_V_per_m2": 14.1, "asymmetry": 0.43}, "Si": {"Vzz_1e21_V_per_m2": 2.85, "asymmetry": 0.94}}}, "ground_state": {"method": "r²SCAN", "program": "dft", "energy_above_hull_meV_per_atom": 45, "magnetic_order": "none"}, "notes_on_the_results": {"notes": ["By Löwdin's projections, Rh's d orbitals hold 8.39 electrons, and dxy + dx²−y² − (dxz + dyz)/2 − dz² is +0.06, with z along the axis of Vzz. These counts move charge from anions to cations, so they compare only between sites with like neighbours, and to about 0.03 electron. A positive imbalance makes Vzz more positive, but uneven p orbitals, which aren't counted, often outweigh it.", "At Y1, Y2, Sn and Si, a coarser mesh of k-points may change the gradient by up to a quarter, or by 0.04 × 10²¹ V/m² where it is small.", "Where the asymmetry is near 1, Vzz's sign and axis say little."]}, "run_times": {"this_property": ["r²SCAN single point with electric field gradients, 2 runs (10 atoms): 16 s (960 k-points) and 40 s (2,304 k-points) on 16 vCPUs (AMD EPYC).", "r²SCAN single point (10 atoms, 480 k-points): 18 s on 16 vCPUs (AMD EPYC).", "Together these used 20 vCPU-minutes."]}}